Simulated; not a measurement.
{"formula": "HfPtAl", "space_group": "P-62c", "property": "surface energy and work function", "of": {"face": "(0 0 0 1)", "terminations": ["Hf3Pt, with Pt at 1.58 Å beneath it as cut", "Pt, with 3 Al at 0.21 Å beneath it as cut"]}, "method": {"name": "r²SCAN on a slab", "program": "dft", "known_error": "In our r²SCAN tests, work functions were 0.2 eV too low on average and up to 0.7 (37 faces of 16 crystals), and five elements' mean surface energies within 21% of measurement; compounds' are untested."}, "notes": ["The surface stress is rough: in our test on one face of a metal, it went from 0.8 to 1.9 N/m with the mesh and the thickness.", "The cut breaks 20.7 Hf–Al (3.00 to 3.15 Å), 13.8 Hf–Pt (2.78 to 2.86 Å), 6.9 Hf–Hf (3.60 Å), 6.9 Pt–Al (2.57 Å) and 2.3 Pt–Pt (3.17 Å) bonds per nm², for the two new faces together.", "The slab's two sides differ, so its energy and stress are their means, and any pair of numbers is in the order of the terminations.", "The slab is bare and stoichiometric. A learned potential (PET-OMat) chose its cut and starting positions, from which r²SCAN relaxed it, with its middle held. A reconstruction may have been missed, and no other thickness was tried.", "The values leave out spin–orbit coupling."], "caution": "The crystal's structure or ground state is in some doubt; see the notes after the results.", "values": {"mean_surface_energy_J_per_m2": 2.14, "work_function_eV": [3.83, 4.35], "mean_tensile_surface_stress_averaged_over_directions_N_per_m": 2.0, "outer_atoms_move_out_from_slab_middle_A": [{"Hf": -0.14, "Pt": -0.01}, {"Pt": -0.26}]}, "structure": {"cell": {"a": 7.093, "c": 7.175}, "sites": [["Hf", "6h", 0.021, 0.4137, 0.25], ["Pt", "2b", 0, 0, 0.25], ["Pt", "4f", "1/3", "2/3", 0.5292], ["Al", "6g", 0.7413, 0, 0]], "relaxed_in": "r²SCAN", "starting_structure": "a calculated one from the Materials Project", "slab": {"atoms": 36, "thickness_A": 14.4, "surface_cell": {"a": 7.09, "b": 7.09, "gamma": 120.0}}}, "ground_state": {"method": "r²SCAN", "program": "dft", "energy_above_hull_meV_per_atom": 0, "magnetic_order": "none"}, "notes_on_the_results": {"notes": ["The remaining notes are on the crystal's structure and ground state.", "Spin–orbit coupling takes the ground state's density of states at the Fermi level from 0.56 to 0.40 per eV per atom. So large a change may come from a sharp peak, and is then unreliable."]}, "run_times": {"this_property": ["The learned potential PET-OMat, first guess at the structure, which DFT may not use (18 atoms): 9 s on 4 vCPUs (AMD EPYC).", "The learned potential PET-OMat, screening and relaxations of candidate slabs, 3 runs (at most 112 atoms): from 60 s (1 face) to 5.0 min (12 faces) on 16 vCPUs (AMD EPYC), summing to 7.3 min.", "r²SCAN relaxation in a fixed cell, 2 runs (cell with vacuum): 41 s (36 atoms, 36 k-points, 5 steps) and 7.1 min (90 atoms, 12 k-points, 6 steps) on 16 vCPUs.", "r²SCAN relaxation in a fixed cell (36 atoms, 36 k-points, cell with vacuum, 6 steps): 4.1 min on 4 vCPUs (Intel Xeon 6975P-C).", "r²SCAN single point, 4 runs: from 40 s (18 atoms, 704 k-points) to 8.1 min (90 atoms, 30 k-points, cell with vacuum) on 16 vCPUs, summing to 12 min.", "r²SCAN single point, 2 runs: 99 s (18 atoms, 640 k-points) and 5.9 min (36 atoms, 64 k-points, cell with vacuum) on 4 vCPUs (Intel Xeon 6975P-C).", "Together these used 8.0 vCPU-hours.", "These runs were for 3 cuts of its faces together."]}}